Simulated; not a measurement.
{"formula": "YAg2Sn2", "space_group": "I4/mmm", "property": "plasma frequency and Fermi velocity", "method": {"name": "r²SCAN", "program": "The DFT code and BoltzTraP2 26.3.1", "known_error": "In our tests on 28 metals, its plasma frequencies missed the measured ones by 13% in the median and were mostly too high, most of all in the magnets Fe and FeSn, at 1.7 and 2.6 times the measured."}, "notes": ["BoltzTraP2 interpolated the bands from 180 irreducible k-points. The sums over the Fermi surface are at 300 K, without spin–orbit coupling. The plasma frequency is Drude's, unscreened. All electrons are taken to have one mean free path λ, which isn't calculated. Correlations that make electrons heavier are left out.", "The remaining notes are on the crystal's structure and ground state.", "r²SCAN puts grey tin, the reference for Sn, about 0.1 eV per atom too far below white tin, the metal (against the real difference in Mehl et al., arXiv:2010.07168). So a metal's formation energy can be about 0.1 eV too high for each Sn atom, as our fit to measured intermetallics also finds, with a wide scatter. That changes its energy above the hull only where elemental Sn is a competing phase."], "values": {"plasma_frequency_eV": 4.04, "rms_fermi_velocity_1e5_m_per_s": 7.92, "resistivity_times_mean_free_path_1e-16_ohm_m2": 25.2, "lowest_plasma_frequency_eV": 3.66, "highest_plasma_frequency_eV": 4.22, "resistivity_times_mean_free_path_along_best_axis_1e-16_ohm_m2": 24.6, "resistivity_times_mean_free_path_along_worst_axis_1e-16_ohm_m2": 26.6}, "structure": {"cell": {"a": 4.365, "c": 12.255}, "sites": [["Y", "2a", 0, 0, 0], ["Ag", "4d", 0, 0.5, 0.25], ["Sn", "4e", 0, 0, 0.3882]], "relaxed_in": "r²SCAN", "starting_structure": "a guess, made by putting other elements into a known structure and scaling its cell"}, "ground_state": {"method": "r²SCAN", "program": "dft", "energy_above_hull_meV_per_atom": 92, "magnetic_order": "none"}, "notes_on_the_results": {"notes": ["The plasma frequency is 4.22 eV in the ab plane and 3.66 along c, with a root mean square of 4.04. On their own k-mesh, these sums have 0.23 states per eV and atom at the Fermi level.", "The resistivity times λ is 24.6 × 10⁻¹⁶ Ω m² in the ab plane and 26.6 along c, with a harmonic mean of 25.2."]}, "run_times": {"this_property": ["r²SCAN single point with band energies, 3 runs (5 atoms, 400 k-points): from 12 s (bands at 87 k-points) to 18 s (bands at 180 k-points) on 4 vCPUs (AMD EPYC), summing to 46 s.", "BoltzTraP2, band interpolation and Boltzmann transport, 2 runs (5 atoms, 3 bands): 6 s (180 irreducible k-points) and 7 s (87 irreducible k-points) on 4 vCPUs (AMD EPYC).", "Together these used 3.9 vCPU-minutes."]}}